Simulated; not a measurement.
{"formula": "BaCa2MgSe4", "space_group": "Cmcm", "property": "band gap", "method": {"name": "HSE06, without phonons or spin–orbit coupling, but for the values that name the coupling", "program": "dft", "known_error": "In our tests on 150 semiconductors to which it gave 1 to 4 eV, HSE06 missed the measured gap by 0.3 eV on average, and was up to about 1 eV too narrow in ionic ones."}, "notes": ["In our tests on 16 gaps under 4 eV, HSE06 with the coupling was 0.2 eV narrower than measured on average, and it can be 1 eV narrower in an ionic crystal.", "Coordinates of k are in the reciprocal axes of the conventional cell."], "values": {"band_gap_eV": 2.75, "gap_type": "indirect", "valence_top_at": "Γ", "conduction_bottom_at": "zone-boundary point k = (0, 1, 0)", "least_direct_gap_eV": 3.0, "least_direct_gap_at": "zone-boundary point k = (0, 1, 0)", "band_gap_with_spin_orbit_eV": 2.68}, "structure": {"cell": {"a": 4.264, "b": 14.36, "c": 14.544}, "sites": [["Ba", "4c", 0, 0.1194, 0.25], ["Ca", "8f", 0, 0.3714, 0.0494], ["Mg", "4c", 0, 0.8474, 0.25], ["Se", "4a", 0, 0, 0], ["Se", "4c", 0, 0.4451, 0.25], ["Se", "8f", 0, 0.2627, 0.6169]], "relaxed_in": "r²SCAN+rVV10", "starting_structure": "a calculated one from the Alexandria database"}, "ground_state": {"method": "r²SCAN+rVV10", "program": "dft", "energy_above_hull_meV_per_atom": 48, "band_gap_eV": 2.3, "magnetic_order": "none"}, "notes_on_the_results": {"notes": ["The gap with spin–orbit coupling is HSE06's, less the 0.07 eV that the coupling takes from the gap in r²SCAN on this structure."]}, "run_times": {"this_property": ["HSE06 single point with band energies (16 atoms, 24 k-points, bands at 2 k-points): 43 s on 16 vCPUs (AMD EPYC).", "r²SCAN single point, 2 runs (16 atoms): 22 s (24 k-points) and 27 s (96 k-points) on 4 vCPUs (AMD EPYC).", "r²SCAN single point with band energies (16 atoms, 24 k-points, bands at 60 k-points): 15 s on 16 vCPUs (AMD EPYC).", "r²SCAN single point with band energies (16 atoms, 24 k-points, bands at 10 k-points): 21 s on 4 vCPUs (AMD EPYC).", "r²SCAN+SOC single point with band energies (16 atoms, 24 k-points, with a search for the band edges over many further k-points): 25 s on 16 vCPUs (AMD EPYC).", "Together these used 27 vCPU-minutes.", "Of these, the runs added for a study of the band edges with spin–orbit coupling (methods run: r²SCAN, r²SCAN+SOC) used 15 vCPU-minutes.", "A calculation may also rest on runs that weren't added for it."]}}